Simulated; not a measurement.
{"title": "Selective deposition: Hf(NEtMe)₄ [tetrakis(ethylmethylamido)hafnium] on a layer of the inhibitor aniline on bare Ru(0001)", "layer": {"each_molecule_binds_by": "aniline → C₆H₆N* + ½ H₂", "molecules_in_the_full_cell": 3, "molecules_per_nm2": 1.9, "note": "The layer is taken as given here, whether or not it would form and last at a process's temperature."}, "notation": "A star marks what is bound to the surface, and an inhibitor's group is written as its formula in square brackets.", "series": [{"series": "Selective deposition: Hf(NEtMe)₄ [tetrakis(ethylmethylamido)hafnium] on a layer of aniline on each surface", "what_changes": "the surface"}, {"series": "Selective deposition: each precursor on a layer of aniline on bare Ru(0001)", "what_changes": "the precursor"}, {"series": "Selective deposition: Hf(NEtMe)₄ [tetrakis(ethylmethylamido)hafnium] on a layer of each inhibitor on bare Ru(0001)", "what_changes": "the inhibitor"}], "method": {"slab": "The slab was cut from the bulk crystal, with 4 atomic layers. The lowest 2 are held at the bulk's places. Its pattern was then repeated in a wider cell. Learned potentials proposed the layer's packing. For this record DFT relaxed all but the 50 held atoms of the slab's 139 (Ru₁₀₀C₁₈H₁₈N₃), in a periodic cell of 13.49 by 13.49 Å at 120° (1.57 nm²) that is 30 Å high. Those atoms and that height are the full layer's.", "dft": "Plane-wave PAW DFT, with a cutoff of 510 eV (around which the plane waves fade out), a 2×2 mesh of k-points shifted from Γ by 0.5 and 0.5 of a step, Gaussian smearing of 0.2 eV and a dipole correction. Each gas is one molecule in a box, at the same cutoff. Structures were converged on r²SCAN+rVV10's own forces, to 0.05 eV/Å, or at worst 0.1, unless a doubt says otherwise, by our optimiser, in which a learned potential only chooses the next point. Each energy is then a single point with a search for lower electronic states, magnetic ones included. The values in optB88-vdW and rev-vdW-DF2 are such single points on r²SCAN+rVV10's structures, and not those methods' own minima or saddles.", "search": "The structures were proposed by the potential PET-MAD (PET-MAD-S 1.6, learned from r²SCAN without spin), with D3(BJ) added. For binding, the whole precursor was dropped on the layer from up to 30 starts, and the lowest were briefly annealed with the layer. A reaction's own start counts as bound too, unless the potential's way in to it has a hump that would hinder it. A lower start behind such a hump is noted, or listed as a reaction if it binds by over 1.8 eV. Each search's energies count from the lowest, in DFT, of a few forms of the layer alone, among them any lower one that it had itself made. These reactions were searched, unless a note says otherwise: the sort that is fastest on the clean face and up to two others, at the roomiest places that the layer leaves, and the likeliest of a few sorts of attack on the inhibitor. For each, the precursor was lowered into the layer from up to 30 starts, held with its bonds half made, and annealed. The lowest structures were climbed to saddles, or scanned along those bonds. Where the top was low, the precursor was also drawn back out by stages, to look for a higher point on its way in. DFT then converged the best path's top and its products, but didn't follow the path between them. A saddle has a negative curvature in DFT along the reacting bonds, and may have soft unstable motions besides. Where none was reached, the top is a structure that springs held, without the springs' energy, which can lie above or below the true saddle. Where the way in has a top too, the values are for the one whose free energy at 500 K is estimated to be higher, and each rate takes whichever is higher by its own method and temperature. A second learned potential also annealed some of the best structures, and its structure is used where DFT found that clearly lower. A lower pose or path, or another reaction altogether, may exist.", "states": "All of these are r²SCAN+rVV10's, unless a key names another method. An atom's number is its place in the cell, and a bonded neighbour is any atom within about 1.3 times the sum of the covalent radii, which at a saddle can be a mere contact. Energies count from the surface before the step, with any arriving gas far away. The dipole is the whole cell's, and is positive where its positive end is on top. The room above a site is the mean distance to the inhibitors' nearest heavy atom from points 1.5, 3 and 4.5 Å above it, each counted up to 6 Å. Positions are those of the precursor and the atoms that hold it, with the vacuum along +z.", "rates": "Rates are by transition-state theory, from each named method's energies on r²SCAN+rVV10's structures, with a value for each temperature. The spread is the range of the methods' logarithms. rev-vdW-DF2 and optB88-vdW are close kin, so their agreement shows little. Gases are ideal, with their translation, rigid rotation, symmetry number and spin. Estimated vibrations come from a rule of ours, which turns a gas's rigid motions into soft vibrations and is fitted to calculated ones, so their prefactors are only typical ones. On 919 calculated states, most of them outside that fit, it misses the free energy's thermal part by 12% on average (about 13-fold in a rate at 280 °C), and by far more with bulky ligands, so it's shifted to match a like calculated state where there is one. For a bulky precursor that is bonded or reacting on an insulator's layer, that shift instead comes from fits of ours to how tightly its structure is held, made on about 4,000 calculated states. With each face left out in turn, they miss those states' thermal part by 5% on average (about threefold in a rate at 250 °C). They're less sure in the most crowded states, and at a top that is no saddle. On a conductor's layer the same fits are used, and are less sure, since they were made on insulators. They're corrected there by half of their mean miss on the clean face, for that precursor or else for others. Every site is taken to cover 0.2 nm², to match the calculated one, to ignore its neighbours and to trap each molecule that strikes it while it's empty. Desorption follows from that by detailed balance. “At once” marks a constant over kT/h, about 10¹³ s⁻¹, where this theory fails and no spread is given. A reaction's rate is how fast an unreacted site is converted for good, if that were its only reaction. A product can fall back until its by-product leaves, or until a further step uses it up, which is assumed to take a second. Only the time that a site spends unreacted is counted, so a rate can exceed that step's. An H atom that splits off an arriving molecule on a metal is assumed not to return. The rate includes the wait for a molecule, so it can't exceed the collisions, and methods that all reach that limit may still differ on the barrier. Tunnelling, other conformers and a weakly bound molecule's free gliding are left out, so the spread isn't the whole error. These are single steps on an ideal face, and not rates of growth."}, "known_errors": ["This method's transition states missed our check against measurements: r²SCAN+rVV10 put 18 of 19, mostly of small molecules on silicon and metals, lower against the gas than experiments do, and was off by 0.38 eV on average (76% of their mean size, or 3.7 decades in a rate at 250 °C), and rev-vdW-DF2 by 0.30 eV (59%). A second check judged r²SCAN+rVV10's mean errors by pass marks that we fixed beforehand. Its measurements are mostly of small molecules, and its desorptions mostly of weakly bound ones, near 200 K. The 55 free-energy barriers to desorption from metals were 22% off, mostly too high, which passes, but is no better than guessing one value for all (rev-vdW-DF2 was 30% off, mostly too low, and misses). Without Au and Ag r²SCAN+rVV10's error is 32%, which would miss. The 31 on bare oxides and graphite were 18% off, which passes (rev-vdW-DF2 was 29% off, and misses). The 20 prefactors of desorption were 1.5 decades off, mostly too high, which only just passes, but is no better than guessing one value for all. The 16 free-energy barriers to a first reaction on metals were 26% off, mostly too low, which misses (rev-vdW-DF2 was 26% off, mostly too low, and misses). The 14 free-energy barriers to a layer's decomposition on metals were 51% off, mostly too high, which misses, and is no better than guessing one value for all (rev-vdW-DF2 was 50% off, and misses). The worst was four times too high, in a perfect layer that left its fragments no free site, and 3 more layers gave no value. The 10 chances that a precursor reacts at a collision were 4.2 decades off, too high in 8, which misses, and is no better than guessing one value for all (rev-vdW-DF2 was 4.0 decades off, too high in 8, and misses). About half of those references are our estimates from the dose that saturates a face, whereas the calculation is for its best site. The 12 chances that H₂ or CH₄ reacts at a collision with a metal were 1.6 decades off, too high in 12, which passes (rev-vdW-DF2 was 1.0 decades off, too high in 10, and passes). The 43 full layers' densities were 27% off, which misses. On metals the outcome was right for 42 of 43 molecules that react on heating, and 18 of 27 that leave whole, which misses. Another 5 of its slowest cases hadn't ended. No rate was checked for a precursor of Mo, Ru or Hf, on a native oxide, or for any precursor on a layer.", "The layer is one packing in a small periodic cell, on an ideal slab, and a missing molecule repeats in every cell. A real layer has a range of gaps, and boundaries and dirt, and can spread aside to make room. A co-reactant can also change it, as by hydrolysing a silane's remaining ligands. So these numbers don't say whether a real film grows. No barrier in a layer has been checked against a measurement.", "Forty cases on layers were searched again, from another seed and with twice the effort. In r²SCAN+rVV10, 76 bound states moved by 0.06 eV on average (5% of the binding), and three were lower by 0.2 to 0.9 eV. 126 reactions' tops moved by 0.15 eV (13% of their mean distance from the gas's level): 12 were lower by 0.2 to 1.3 eV, and 14 higher by 0.2 to 1.0. So the fastest rate at 250 °C moved over a hundredfold on 17 of 75 faces. Both searches share their potentials and their rules for sites, and can miss the same path.", "Outside the rates, energies are electronic ones, extrapolated to no smearing, with no zero-point, thermal or entropy terms and no spin–orbit coupling. They hold for this slab and coverage, and the slab's size wasn't varied for this case.", "These are calculated steps on ideal slabs, and no forecast of whether or where a film grows, even where the methods agree. A rule that we built on such steps called 22 of 50 published cases of selective deposition rightly (44%), where always saying “no selectivity” gets 25."], "on_the_full_layer": {"the_layer_alone": {"room_above_the_roomiest_site_Å": 3.2, "work_function_eV": 3.72, "dipole_e_Å": 1.22}, "binding": {"value": {"quantity": "adsorption energy of the whole precursor, which is negative where it binds", "eV": {"r²SCAN+rVV10": -1.2, "optB88-vdW": -1.37, "rev-vdW-DF2": -1.01}, "agreement": "The slab's 3 methods with dispersion agree on the sign, and span 0.36 eV, or 30% of r²SCAN+rVV10's value."}, "held_by": "no bond or hydrogen bond, going by distances", "shortest_distances_Å": {"its H to the face's Ru": 2.7}, "height_of_its_Hf_above_the_undisturbed_layer's_highest_heavy_atom_Å": 3.3, "bader_charge_of_the_bound_molecule_e": -0.01}, "reactions": [{"sort": "scission of one of its C–H bonds", "equation": "Hf(NEtMe)₄ → C₁₂H₃₁HfN₄* + H*, by C–H scission", "outcome": "DFT converged a saddle, which in the learned potential leads from the whole precursor to the products. On the way in between the inhibitors, the potential found no hump that lay above both its own top of the reaction and a level 1.1 eV under the gas.", "values": [{"quantity": "energy of the saddle, from the layer and the gas apart", "eV": {"r²SCAN+rVV10": -0.34, "optB88-vdW": -0.34, "rev-vdW-DF2": -0.09}, "agreement": "The slab's 3 methods with dispersion agree on the sign, and span 0.25 eV, or 74% of r²SCAN+rVV10's value."}, {"quantity": "barrier, from the bound precursor to the saddle", "eV": {"r²SCAN+rVV10": 0.85, "optB88-vdW": 1.02, "rev-vdW-DF2": 0.92}, "agreement": "The slab's 3 methods with dispersion span 0.17 eV, or 20% of r²SCAN+rVV10's value."}, {"quantity": "that top less the same reaction's on the clean face, each from its own reactants apart, in its own cell and at its own best site, which needn't be the same one", "eV": {"r²SCAN+rVV10": 3.11, "optB88-vdW": 2.28, "rev-vdW-DF2": 2.62}, "agreement": "The slab's 3 methods with dispersion agree on the sign, and span 0.83 eV, or 27% of r²SCAN+rVV10's value."}, {"quantity": "reaction energy with all the products on the surface, from the layer and the gas apart", "eV": {"r²SCAN+rVV10": -1.08, "optB88-vdW": -0.83, "rev-vdW-DF2": -0.67}, "agreement": "The slab's 3 methods with dispersion agree on the sign, and span 0.41 eV, or 38% of r²SCAN+rVV10's value."}], "states": [{"state": "the reaction's top", "energy_eV": -0.34, "lengths_Å": {"C144–H150": 1.7, "H150–Ru97": 1.68, "C144–Ru97": 2.51}, "height_of_its_Hf_above_the_undisturbed_layer's_highest_heavy_atom_Å": 3.2, "bonded_neighbours_Å": {"Ru97": "H150 1.68, C144 2.51, 9 Ru at 2.64 to 2.71", "C144": "H151 1.09, H152 1.10, N143 1.39, Ru97 2.51", "H150": "Ru97 1.68"}, "bader_charges_e": {"Ru97": 0.05, "C144": 0.32, "H150": -0.12}, "work_function_eV": 3.16, "dipole_e_Å": 1.7}, {"state": "the products on the surface", "energy_eV": -1.08, "lengths_Å": {"C144–H150": 4.07, "H150–Ru97": 3.28, "C144–Ru97": 2.14}, "height_of_its_Hf_above_the_undisturbed_layer's_highest_heavy_atom_Å": 2.7, "bonded_neighbours_Å": {"Ru97": "C144 2.14, 9 Ru at 2.62 to 2.71", "C144": "H151 1.17, H152 1.20, N143 1.43, Ru97 2.14, Ru98 2.43, Ru77 2.50", "H150": "Ru96 1.87, Ru76 1.87, Ru80 1.88"}, "bader_charges_e": {"Ru97": 0.11, "C144": 0.14, "H150": -0.3}, "work_function_eV": 3.16, "dipole_e_Å": 1.7}]}, {"sort": "scission of its Hf–NEtMe bond", "equation": "Hf(NEtMe)₄ → Hf(NEtMe)₃* + NEtMe*", "outcome": "DFT converged a saddle, which in the learned potential leads from the whole precursor to the products. On the way in between the inhibitors, the potential found no hump that lay above both its own top of the reaction and a level 1.1 eV under the gas.", "values": [{"quantity": "energy of the saddle, from the layer and the gas apart", "eV": {"r²SCAN+rVV10": 0.42, "optB88-vdW": 0.51, "rev-vdW-DF2": 0.77}, "agreement": "The slab's 3 methods with dispersion agree on the sign, and span 0.35 eV, or 83% of r²SCAN+rVV10's value."}, {"quantity": "barrier, from the bound precursor to the saddle", "eV": {"r²SCAN+rVV10": 1.62, "optB88-vdW": 1.87, "rev-vdW-DF2": 1.78}, "agreement": "The slab's 3 methods with dispersion span 0.25 eV, or 15% of r²SCAN+rVV10's value."}, {"quantity": "that top less the same reaction's on the clean face, each from its own reactants apart, in its own cell and at its own best site, which needn't be the same one", "eV": {"r²SCAN+rVV10": 3.67, "optB88-vdW": 2.99, "rev-vdW-DF2": 3.25}, "agreement": "The slab's 3 methods with dispersion agree on the sign, and span 0.68 eV, or 19% of r²SCAN+rVV10's value."}, {"quantity": "reaction energy with all the products on the surface, from the layer and the gas apart", "eV": {"r²SCAN+rVV10": -1.14, "optB88-vdW": -0.98, "rev-vdW-DF2": -0.77}, "agreement": "The slab's 3 methods with dispersion agree on the sign, and span 0.37 eV, or 32% of r²SCAN+rVV10's value."}], "states": [{"state": "the reaction's top", "energy_eV": 0.42, "lengths_Å": {"Hf140–N155": 2.84, "N155–Ru76": 2.29}, "height_of_its_Hf_above_the_undisturbed_layer's_highest_heavy_atom_Å": 2.2, "bonded_neighbours_Å": {"Ru76": "N155 2.29, 9 Ru at 2.61 to 2.79", "Hf140": "N167 2.02, N179 2.04, N143 2.05, C132 2.47, C131 2.54", "N155": "C156 1.44, C154 1.47, Ru76 2.29"}, "bader_charges_e": {"Ru76": 0.17, "Hf140": 2.38, "N155": -1.11}, "work_function_eV": 3.13, "dipole_e_Å": 1.72}, {"state": "the products on the surface", "energy_eV": -1.14, "lengths_Å": {"Hf140–N155": 5.32, "N155–Ru76": 2.19}, "height_of_its_Hf_above_the_undisturbed_layer's_highest_heavy_atom_Å": 2.2, "bonded_neighbours_Å": {"Ru76": "N155 2.19, 9 Ru at 2.56 to 2.79", "Hf140": "N143 2.02, N167 2.02, N179 2.03, C131 2.58, C129 2.62, C132 2.67, C130 2.67, C133 2.72, C128 2.78", "N155": "C156 1.46, C154 1.47, Ru97 2.16, Ru76 2.19"}, "bader_charges_e": {"Ru76": 0.17, "Hf140": 2.35, "N155": -1.05}, "work_function_eV": 3.02, "dipole_e_Å": 1.82}]}, {"sort": "an attack at the inhibitor's own N–H", "equation": "[C₆H₅N]H* + Hf(NEtMe)₄ → [C₆H₅N]Hf(NEtMe)₃* + HNEtMe", "outcome": "DFT converged a saddle, which in the learned potential leads from the whole precursor to the products. On the way in between the inhibitors, the potential found no hump that lay above both its own top of the reaction and a level 1.1 eV under the gas.", "values": [{"quantity": "energy of the saddle, from the layer and the gas apart", "eV": {"r²SCAN+rVV10": -0.59, "optB88-vdW": -0.64, "rev-vdW-DF2": -0.33}, "agreement": "The slab's 3 methods with dispersion agree on the sign, and span 0.31 eV, or 53% of r²SCAN+rVV10's value."}, {"quantity": "barrier, from the bound precursor to the saddle", "eV": {"r²SCAN+rVV10": 0.6, "optB88-vdW": 0.72, "rev-vdW-DF2": 0.68}, "agreement": "The slab's 3 methods with dispersion span 0.12 eV, or 20% of r²SCAN+rVV10's value."}, {"quantity": "reaction energy with all the products on the surface, from the layer and the gas apart", "eV": {"r²SCAN+rVV10": -1.57, "optB88-vdW": -1.66, "rev-vdW-DF2": -1.28}, "agreement": "The slab's 3 methods with dispersion agree on the sign, and span 0.38 eV, or 24% of r²SCAN+rVV10's value."}, {"quantity": "reaction energy with its last product in the gas, from the layer and the gas apart", "eV": {"r²SCAN+rVV10": -0.94, "optB88-vdW": -0.88, "rev-vdW-DF2": -0.7}, "agreement": "The slab's 3 methods with dispersion agree on the sign, and span 0.24 eV, or 26% of r²SCAN+rVV10's value."}], "states": [{"state": "the reaction's top", "energy_eV": -0.59, "lengths_Å": {"H108–N143": 1.31, "Hf140–N101": 2.39, "N101–H108": 1.33, "Hf140–N143": 2.29}, "height_of_its_Hf_above_the_undisturbed_layer's_highest_heavy_atom_Å": 2.4, "bonded_neighbours_Å": {"N101": "H108 1.33, C102 1.37, Ru78 2.16, Hf140 2.39", "H108": "N143 1.31, N101 1.33, Hf140 2.27", "Hf140": "N167 2.01, N179 2.05, N155 2.06, N143 2.29, N101 2.39, H108 2.27", "N143": "H108 1.31, C142 1.46, C144 1.46, Hf140 2.29"}, "bader_charges_e": {"N101": -1.29, "H108": 0.45, "Hf140": 2.44, "N143": -1.22}, "work_function_eV": 3.53, "dipole_e_Å": 1.39}, {"state": "the products on the surface", "energy_eV": -1.57, "lengths_Å": {"H108–N143": 1.03, "Hf140–N101": 2.12, "N101–H108": 2.74, "Hf140–N143": 2.49}, "height_of_its_Hf_above_the_undisturbed_layer's_highest_heavy_atom_Å": 2.1, "bonded_neighbours_Å": {"N101": "C102 1.38, Ru78 2.05, Hf140 2.12", "H108": "N143 1.03", "Hf140": "N167 2.04, N155 2.06, N179 2.10, N101 2.12, N143 2.49, C102 2.86", "N143": "H108 1.03, C144 1.46, C142 1.48, Hf140 2.49"}, "bader_charges_e": {"N101": -1.27, "H108": 0.34, "Hf140": 2.44, "N143": -1.1}, "work_function_eV": 3.5, "dipole_e_Å": 1.41}, {"state": "the surface without what leaves", "energy_eV": -0.94, "lengths_Å": {"Hf140–N101": 2.06}, "height_of_its_Hf_above_the_undisturbed_layer's_highest_heavy_atom_Å": 1.5, "bonded_neighbours_Å": {"N101": "C102 1.37, Hf140 2.06, Ru78 2.08", "Hf140": "N179 2.03, N155 2.05, N167 2.05, N101 2.06"}, "bader_charges_e": {"N101": -1.35, "Hf140": 2.41}, "work_function_eV": 3.45, "dipole_e_Å": 1.45}], "positions_Å": {"the reaction's top": "Ru78 6.81 0.78 12.48; N101 6.68 0.44 14.61; C102 5.44 -0.11 14.44; H108 7.58 -0.47 14.98; Hf140 7.17 0.58 16.95; C141 10.91 -0.53 16.31; C142 9.75 -0.62 15.32; N143 8.44 -0.97 15.84; C144 8.30 -2.39 16.09; H145 10.77 0.28 17.02; H146 11.04 -1.46 16.86; H147 11.83 -0.36 15.75; H148 10.03 -1.35 14.52; H149 9.67 0.35 14.79; H150 7.40 -2.59 16.67; H151 8.26 -2.96 15.15; H152 9.14 -2.79 16.68; C153 6.98 0.65 20.89; C154 6.62 -0.43 19.87; N155 7.50 -0.45 18.70; C156 8.72 -1.16 19.03; H157 8.01 0.57 21.22; H158 6.33 0.59 21.77; H159 6.85 1.64 20.44; H160 6.65 -1.41 20.36; H161 5.59 -0.28 19.55; H162 9.22 -0.73 19.92; H163 9.43 -1.11 18.21; H164 8.53 -2.21 19.27; C165 8.89 3.70 19.16; C166 9.30 2.55 18.25; N167 8.32 2.21 17.23; C168 7.99 3.31 16.35; H169 7.93 3.49 19.64; H170 8.80 4.64 18.61; H171 9.64 3.84 19.94; H172 10.26 2.81 17.76; H173 9.48 1.65 18.85; H174 7.47 2.95 15.45; H175 8.90 3.83 16.01; H176 7.35 4.07 16.82; C177 3.67 3.02 17.34; C178 4.81 2.31 18.07; N179 5.25 1.06 17.46; C180 4.22 0.04 17.51; H181 2.77 2.39 17.30; H182 3.95 3.28 16.32; H183 3.40 3.94 17.86; H184 4.51 2.12 19.11; H185 5.67 2.99 18.11; H186 3.36 0.25 16.87; H187 3.83 -0.09 18.54; H188 4.62 -0.93 17.19"}}], "rates": {"celsius": [150, 250, 350], "gas_pressure_Pa": 10, "log10_collisions_with_a_site_per_second": [4.1, 4.1, 4.0], "the_whole_molecule": {"vibrations": "estimated", "entropy_of_adsorption_J_per_mol_K_at_250_C_and_1_bar": -241, "desorption": {"log10_prefactor_per_second_at_250_C": 20.4, "arrhenius_activation_energy_eV_at_250_C": {"r²SCAN+rVV10": 1.08, "rev-vdW-DF2": 0.9, "optB88-vdW": 1.25}, "log10_rate_constant_per_second": {"r²SCAN+rVV10": [7.5, 10.0, 11.7], "rev-vdW-DF2": [9.8, 11.8, "at once"], "optB88-vdW": [5.5, 8.4, 10.3], "spread": [4.3, 3.4, null]}}, "log10_share_of_sites_taken_if_it_did_not_react": {"r²SCAN+rVV10": [-3.4, -5.9, -7.6], "rev-vdW-DF2": [-5.6, -7.8, -9.2], "optB88-vdW": [-1.4, -4.3, -6.3], "spread": [4.2, 3.5, 2.9]}}, "reactions": [{"equation": "Hf(NEtMe)₄ → C₁₂H₃₁HfN₄* + H*, by C–H scission", "note": "By r²SCAN+rVV10 at 150 °C its H could return within a second, so its rate holds only if that H is carried off.", "vibrations": "estimated", "over_its_transition_state_from_the_bound_molecule": {"log10_prefactor_per_second_at_250_C": 13.2, "log10_rate_constant_per_second": {"r²SCAN+rVV10": [5.2, 6.8, 7.8], "rev-vdW-DF2": [4.4, 6.1, 7.2], "optB88-vdW": [3.2, 5.1, 6.4], "spread": [2.0, 1.7, 1.4]}}, "log10_rate_per_site_per_second_if_it_were_the_only_reaction": {"r²SCAN+rVV10": [1.8, 0.8, 0.1], "rev-vdW-DF2": [-1.2, -1.7, -1.9], "optB88-vdW": [1.8, 0.8, 0.1], "spread": [3.0, 2.5, 2.0]}}, {"equation": "Hf(NEtMe)₄ → Hf(NEtMe)₃* + NEtMe*", "vibrations": "estimated", "over_its_transition_state_from_the_bound_molecule": {"log10_prefactor_per_second_at_250_C": 10.9, "log10_rate_constant_per_second": {"r²SCAN+rVV10": [-7.4, -3.9, -1.5], "rev-vdW-DF2": [-9.3, -5.5, -2.8], "optB88-vdW": [-10.4, -6.3, -3.6], "spread": [3.0, 2.4, 2.1]}}, "log10_rate_per_site_per_second_if_it_were_the_only_reaction": {"r²SCAN+rVV10": [-10.8, -9.9, -9.2], "rev-vdW-DF2": [-15.0, -13.2, -12.0], "optB88-vdW": [-11.8, -10.6, -9.9], "spread": [4.2, 3.3, 2.8]}}, {"equation": "[C₆H₅N]H* + Hf(NEtMe)₄ → [C₆H₅N]Hf(NEtMe)₃* + HNEtMe, where the inhibitor's group is in square brackets", "vibrations": "estimated", "over_its_transition_state_from_the_bound_molecule": {"log10_prefactor_per_second_at_250_C": 11.9, "arrhenius_activation_energy_eV_at_250_C": {"r²SCAN+rVV10": 0.43, "rev-vdW-DF2": 0.5, "optB88-vdW": 0.55}, "log10_rate_constant_per_second": {"r²SCAN+rVV10": [6.9, 7.8, 8.5], "rev-vdW-DF2": [5.9, 7.1, 7.9], "optB88-vdW": [5.4, 6.7, 7.5], "spread": [1.5, 1.1, 1.0]}}, "log10_reverse_rate_constant_per_second": {"r²SCAN+rVV10": [3.6, 5.5, 6.9], "rev-vdW-DF2": [3.9, 5.8, 7.1], "optB88-vdW": [3.1, 5.1, 6.5], "spread": [0.8, 0.7, 0.6]}, "desorption_of_its_by_product": {"log10_rate_constant_per_second": {"r²SCAN+rVV10": ["at once", "at once", "at once"], "rev-vdW-DF2": ["at once", "at once", "at once"], "optB88-vdW": [11.3, 12.8, "at once"]}}, "log10_chance_that_a_colliding_molecule_reacts_before_it_leaves": {"r²SCAN+rVV10": [-0.7, -2.2, -3.2], "rev-vdW-DF2": [-3.8, -4.7, -5.3], "optB88-vdW": [-0.3, -1.7, -2.8], "spread": [3.5, 3.0, 2.5]}, "log10_rate_per_site_per_second_if_it_were_the_only_reaction": {"r²SCAN+rVV10": [3.4, 1.9, 0.8], "rev-vdW-DF2": [0.3, -0.7, -1.3], "optB88-vdW": [3.8, 2.3, 1.2], "spread": [3.5, 3.0, 2.5]}}]}}, "on_the_layer_with_one_molecule_missing": {"the_layer_alone": {"room_above_the_roomiest_site_Å": 4.9, "work_function_eV": 4.07, "dipole_e_Å": 0.94}, "binding": {"value": {"quantity": "adsorption energy of the whole precursor, which is negative where it binds", "eV": {"r²SCAN+rVV10": -3.12, "optB88-vdW": -2.41, "rev-vdW-DF2": -2.33}, "agreement": "The slab's 3 methods with dispersion agree on the sign, and span 0.79 eV, or 25% of r²SCAN+rVV10's value."}, "held_by": "bonding of its Hf to the face's Ru and bonding of its N to the face's Ru", "shortest_distances_Å": {"its Hf to the face's Ru": 2.88}, "height_of_its_Hf_above_the_undisturbed_layer's_highest_heavy_atom_Å": 0.4, "bader_charge_of_the_bound_molecule_e": 0.06}, "reactions": [{"sort": "scission of one of its C–H bonds", "equation": "Hf(NEtMe)₄ → C₁₂H₃₁HfN₄* + H*, by C–H scission", "outcome": "DFT converged a saddle, which in the learned potential leads from the whole precursor to the products. On the way in between the inhibitors, the potential found no hump that lay above both its own top of the reaction and a level 1.1 eV under the gas.", "values": [{"quantity": "energy of the saddle, from the layer and the gas apart", "eV": {"r²SCAN+rVV10": -2.57, "optB88-vdW": -1.78, "rev-vdW-DF2": -1.8}, "agreement": "The slab's 3 methods with dispersion agree on the sign, and span 0.79 eV, or 31% of r²SCAN+rVV10's value."}, {"quantity": "barrier, from the bound precursor to the saddle", "eV": {"r²SCAN+rVV10": 0.55, "optB88-vdW": 0.63, "rev-vdW-DF2": 0.53}, "agreement": "The slab's 3 methods with dispersion span 0.10 eV, or 18% of r²SCAN+rVV10's value."}, {"quantity": "that top less the same reaction's on the clean face, each from its own reactants apart, in its own cell and at its own best site, which needn't be the same one", "eV": {"r²SCAN+rVV10": 0.89, "optB88-vdW": 0.84, "rev-vdW-DF2": 0.9}, "agreement": "The slab's 3 methods with dispersion agree on the sign, and span 0.06 eV, or 7% of r²SCAN+rVV10's value."}, {"quantity": "reaction energy with all the products on the surface, from the layer and the gas apart", "eV": {"r²SCAN+rVV10": -3.3, "optB88-vdW": -2.42, "rev-vdW-DF2": -2.47}, "agreement": "The slab's 3 methods with dispersion agree on the sign, and span 0.88 eV, or 27% of r²SCAN+rVV10's value."}], "states": [{"state": "the reaction's top", "energy_eV": -2.57, "lengths_Å": {"C153–H159": 1.53, "H159–Ru89": 1.61, "C153–Ru89": 2.27}, "height_of_its_Hf_above_the_undisturbed_layer's_highest_heavy_atom_Å": 0.3, "bonded_neighbours_Å": {"Ru89": "H159 1.61, C153 2.27, 9 Ru at 2.65 to 2.73", "C153": "H160 1.12, N154 1.45, C152 1.53, Ru89 2.27", "H159": "Ru89 1.61"}, "bader_charges_e": {"Ru89": 0.04, "C153": 0.26, "H159": -0.03}, "work_function_eV": 3.11, "dipole_e_Å": 1.75}, {"state": "the products on the surface", "energy_eV": -3.3, "lengths_Å": {"C153–H159": 2.69, "H159–Ru89": 1.73, "C153–Ru89": 2.14}, "height_of_its_Hf_above_the_undisturbed_layer's_highest_heavy_atom_Å": 0.3, "bonded_neighbours_Å": {"Ru89": "H159 1.73, C153 2.14, 9 Ru at 2.57 to 2.81", "C153": "H160 1.14, N154 1.47, C152 1.53, Ru89 2.14", "H159": "Ru89 1.73, Ru93 1.88, Ru88 1.92"}, "bader_charges_e": {"Ru89": 0.16, "C153": 0.16, "H159": -0.24}, "work_function_eV": 3.15, "dipole_e_Å": 1.71}], "positions_Å": {"the reaction's top": "Ru76 -1.36 0.72 12.46; Ru81 -2.75 3.16 12.44; Ru85 0.05 3.10 12.41; Ru89 1.32 5.44 12.39; Hf127 -1.35 2.43 14.83; C128 -3.68 4.98 16.61; C129 -3.17 4.75 15.19; N130 -3.23 3.37 14.67; C131 -4.50 2.73 14.95; H132 -3.16 4.32 17.31; H133 -4.75 4.84 16.72; H134 -3.46 6.01 16.89; H135 -3.70 5.43 14.49; H136 -2.13 5.09 15.13; H137 -4.47 1.68 14.67; H138 -5.35 3.18 14.36; H139 -4.81 2.81 16.00; C140 -0.83 4.04 18.89; C141 -0.30 2.99 17.92; N142 -1.25 2.52 16.93; C143 -2.34 1.79 17.56; H144 -1.17 4.93 18.36; H145 -1.65 3.67 19.50; H146 -0.03 4.34 19.58; H147 0.08 2.13 18.51; H148 0.56 3.41 17.40; H149 -2.93 2.41 18.25; H150 -3.05 1.40 16.82; H151 -1.97 0.92 18.14; C152 0.80 5.86 15.73; C153 0.49 5.06 14.47; N154 0.41 3.63 14.59; C155 1.61 3.04 15.18; H156 0.70 6.92 15.49; H157 0.08 5.61 16.52; H158 1.81 5.72 16.12; H159 1.87 5.39 13.90; H160 -0.52 5.43 14.17; H161 1.39 2.04 15.56; H162 2.44 2.94 14.44; H163 1.98 3.63 16.02; C164 0.04 -0.73 16.53; C165 -0.17 -0.45 15.04; N166 -1.38 0.29 14.67; C167 -2.55 -0.48 15.09; H168 1.03 -1.17 16.67; H169 -0.03 0.19 17.10; H170 -0.69 -1.44 16.92; H171 0.67 0.13 14.66; H172 -0.13 -1.42 14.49; H173 -2.62 -1.44 14.54; H174 -2.52 -0.72 16.16; H175 -3.47 0.06 14.87"}}], "not_searched": ["No further reaction was searched, since in the learned potential the precursor reacts freely with the face itself."], "rates": {"celsius": [150, 250, 350], "gas_pressure_Pa": 10, "log10_collisions_with_a_site_per_second": [4.1, 4.1, 4.0], "the_whole_molecule": {"vibrations": "estimated", "entropy_of_adsorption_J_per_mol_K_at_250_C_and_1_bar": -328, "desorption": {"log10_prefactor_per_second_at_250_C": 25.0, "arrhenius_activation_energy_eV_at_250_C": {"r²SCAN+rVV10": 3.07, "rev-vdW-DF2": 2.28, "optB88-vdW": 2.35}, "log10_rate_constant_per_second": {"r²SCAN+rVV10": [-11.6, -4.6, 0.2], "rev-vdW-DF2": [-2.2, 3.0, 6.5], "optB88-vdW": [-3.1, 2.3, 5.9], "spread": [9.4, 7.6, 6.3]}}, "log10_share_of_sites_taken_if_it_did_not_react": {"r²SCAN+rVV10": [0.0, 0.0, 0.0], "rev-vdW-DF2": [0.0, 0.0, -2.5], "optB88-vdW": [0.0, 0.0, -1.9], "spread": [0.0, 0.0, 2.5]}}, "reactions": [{"equation": "Hf(NEtMe)₄ → C₁₂H₃₁HfN₄* + H*, by C–H scission", "note": "By r²SCAN+rVV10 at 150 °C its H could return within a second, so its rate holds only if that H is carried off.", "vibrations": "estimated", "over_its_transition_state_from_the_bound_molecule": {"log10_prefactor_per_second_at_250_C": 13.2, "arrhenius_activation_energy_eV_at_250_C": {"r²SCAN+rVV10": 0.51, "rev-vdW-DF2": 0.49, "optB88-vdW": 0.58}, "log10_rate_constant_per_second": {"r²SCAN+rVV10": [7.2, 8.3, 9.1], "rev-vdW-DF2": [7.4, 8.5, 9.3], "optB88-vdW": [6.3, 7.6, 8.5], "spread": [1.1, 0.9, 0.8]}}, "log10_reverse_rate_constant_per_second": {"r²SCAN+rVV10": [4.1, 5.8, 7.0], "rev-vdW-DF2": [4.8, 6.4, 7.5], "optB88-vdW": [5.1, 6.6, 7.7], "spread": [1.0, 0.8, 0.7]}, "log10_chance_that_a_colliding_molecule_reacts_before_it_leaves": {"r²SCAN+rVV10": [0.0, 0.0, 0.0], "rev-vdW-DF2": [0.0, 0.0, 0.0], "optB88-vdW": [0.0, 0.0, 0.0], "spread": [0.0, 0.0, 0.0]}, "log10_rate_per_site_per_second": {"r²SCAN+rVV10": [4.1, 4.1, 4.0], "rev-vdW-DF2": [4.1, 4.1, 4.0], "optB88-vdW": [4.1, 4.1, 4.0], "spread": [0.0, 0.0, 0.0]}}]}}, "run_times": ["annealing of the layer with the learned potential PET-MAD and D3(BJ), 2 runs (126 to 139 atoms): 431 to 497 s each on 16 vCPUs (AMD EPYC).", "search for the precursor's poses on the layer with the learned potential PET-MAD and D3(BJ), 2 runs (175 to 188 atoms): 1,383 to 1,523 s each on 16 vCPUs (AMD EPYC).", "search for the precursor's reaction in the layer with the learned potential PET-MAD and D3(BJ), 4 runs (175 to 188 atoms): 2,889 to 4,828 s each on 16 vCPUs (AMD EPYC).", "r²SCAN+rVV10 relaxation of a molecule in the DFT code, with the learned potential PET-MAD choosing the steps (49 atoms): 45 s on 16 vCPUs (AMD EPYC).", "r²SCAN+rVV10 single point of a molecule in the DFT code, with a search for lower electronic states (49 atoms): 56 s on 16 vCPUs (AMD EPYC).", "r²SCAN+rVV10 relaxation, with the learned potential PET-MAD choosing the steps, 14 runs (126 to 188 atoms): 83 to 1,311 s each on 16 vCPUs (AMD EPYC).", "anneals by molecular dynamics, and relaxations with a learned potential, and not DFT, 8 runs (175 to 188 atoms): 153 to 248 s each on one shared H100.", "r²SCAN+rVV10 single point, with a search for lower electronic states, 13 runs (126 to 188 atoms): 2,492 to 3,731 s each on 16 vCPUs (AMD EPYC, Intel Xeon).", "r²SCAN+rVV10 search for a saddle in the DFT code, with the learned potential PET-MAD choosing the steps, 7 runs (175 to 188 atoms): 489 to 2,338 s each on 16 vCPUs (AMD EPYC, Intel Xeon).", "r²SCAN+rVV10 relaxation of a molecule in the DFT code, with the learned potential PET-MAD choosing the steps (13 atoms): 37 s on 8 vCPUs (AMD EPYC).", "r²SCAN+rVV10 single point of a molecule in the DFT code, with a search for lower electronic states (13 atoms): 42 s on 8 vCPUs (Intel Xeon).", "rev-vdW-DF2 single point, with a search for lower electronic states, 13 runs (126 to 188 atoms): 1,048 to 1,856 s each on 16 vCPUs (AMD EPYC, Intel Xeon).", "optB88-vdW single point, with a search for lower electronic states, 13 runs (126 to 188 atoms): 777 to 1,534 s each on 16 vCPUs (AMD EPYC, Intel Xeon).", "rev-vdW-DF2 single point of a molecule in the DFT code, with a search for lower electronic states (49 atoms): 45 s on 16 vCPUs (AMD EPYC).", "optB88-vdW single point of a molecule in the DFT code, with a search for lower electronic states (49 atoms): 45 s on 16 vCPUs (AMD EPYC).", "rev-vdW-DF2 single point of a molecule in the DFT code, with a search for lower electronic states (13 atoms): 35 s on 8 vCPUs (AMD EPYC).", "optB88-vdW single point of a molecule in the DFT code, with a search for lower electronic states (13 atoms): 34 s on 8 vCPUs (AMD EPYC)."]}